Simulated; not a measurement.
{"formula": "Ac2MgMnO6", "space_group": "Fm-3m", "property": "magnetic ground state among collinear orders", "method": {"name": "r²SCAN+U (U = 1.7 eV on Mn)", "program": "dft", "known_error": "On oxides and halides with a U in our tests, it told rightly whether a magnet has a net moment or is an antiferromagnet in 158 of 184, missed measured ordered moments by 0.3 μB on average, and gave an order to 10 of 11 that really have none."}, "notes": ["The moments are spins alone, and a site's is that within a sphere whose radius is about 0.4 of its atom's shortest bond.", "The values with spin–orbit coupling rest on a further run, with no atom moved and the spins started along c. All the others leave it out.", "In our tests on oxides, the gap in r²SCAN with a U missed measured ones by 0.5 eV on average, and was about as often too wide as too narrow.", "With spin–orbit coupling a gap in r²SCAN+U is usually too narrow, so it needn't be nearer the real one than the gap without."], "caution": "Some of these results are doubtful; see the notes after them.", "values": {"magnetic_order": "antiferromagnetic", "kind_of_order_is_decided_in_this_method": true, "net_moment_μB_per_formula_unit": 0.0, "site_moments_μB": {"Mn": [2.56, -2.56]}, "with_spin_orbit": {"sizes_of_spin_moments_μB": {"Mn": 2.56}}, "without_it_on_the_same_k_points": {"sizes_of_spin_moments_μB": {"Mn": 2.56}}, "list_of_orders": [{"order": "the ground state's order (spins opposed in 2/3 of the Mn–Mn pairs at 5.56 Å)", "energy_meV_per_magnetic_atom": -7.7}, {"order": "spins opposed in half of the Mn–Mn pairs at 5.56 Å", "energy_meV_per_magnetic_atom": -6.0}, {"order": "parallel spins", "energy_meV_per_magnetic_atom": 0}, {"order": "no moments", "energy_meV_per_magnetic_atom": 3373}]}, "structure": {"cell": {"a": 7.863}, "sites": [["Mg", "4a", 0, 0, 0], ["Mn", "4b", 0.5, 0.5, 0.5], ["Ac", "8c", 0.25, 0.25, 0.25], ["O", "24e", 0.2586, 0, 0]], "relaxed_in": "r²SCAN+U (U = 1.7 eV on Mn)", "starting_structure": "a calculated one from the Alexandria database"}, "ground_state": {"method": "r²SCAN+U", "program": "dft", "energy_above_hull_meV_per_atom": 0}, "notes_on_the_results": {"notes": ["By their coarse meshes of k-points, the list's energies can be several meV off.", "Spins are opposed in 2/3 of the Mn–Mn pairs at 5.56 Å and in none at 7.86 Å. The spins form alternating (100) layers, 3.9 Å apart.", "This is the lowest state found from four collinear starts. The list's distances and energies, per Mn, are from rougher runs with fewer k-points, on the structure relaxed from parallel spins. With the full k-points, and relaxed only where that promised a gain, this state lies 7.6 meV per Mn below parallel spins. Relaxing this order promised next to no gain, so its structure is the one to which the parallel start relaxed. In the list, the state at +3373 is a metal."]}}